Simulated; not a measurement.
{"formula": "Tl2TeI6", "space_group": "P2_1/c", "property": "an insulator's quasiparticle gap, as photoemission measures it", "method": {"name": "G₀W₀, starting from the crystal as relaxed in r²SCAN+rVV10", "program": "dft", "settings": {"start": "HSE06"}, "as_run": ["G₀W₀ from HSE06, by the DFT code, on the structure that r²SCAN+rVV10 relaxed in the DFT code, with the screening's full dependence on frequency and without spin–orbit coupling or phonons."], "by_quantity": ["band gap, least direct gap: G₀W₀ from HSE06"], "in_general": "One step of many-body perturbation theory corrects a starting functional's band edges for screened exchange and correlation. Excitons, phonons and spin–orbit coupling, which usually lower absorption edges, are left out. Started from r²SCAN it averaged 0.1 eV above 24 simple solids' measured gaps, and started from HSE06 0.3, scattering by 0.2. From r²SCAN, shallow filled d levels left gaps too narrow, by 1.4 eV in CuCl and 0.5 in ZnO, probably partly because our basis is incomplete. The DFT code calculates the quasiparticle levels. Our own scripts extrapolate them in plane waves and k-points, interpolate the corrections onto the crystal's denser bands, and for heavy atoms may estimate spin–orbit coupling from its effect in r²SCAN."}, "notes": ["G₀W₀ from HSE06, by the DFT code, on the structure that r²SCAN+rVV10 relaxed in the DFT code, with the screening's full dependence on frequency and without spin–orbit coupling or phonons."], "caution": "Some of these results are doubtful; see the notes after them.", "structure": {"cell": {"a": 7.682, "b": 8.34, "c": 13.541, "beta": 123.75}, "sites": [["Tl", "4e", 0.2903, 0.096, 0.753], ["Te", "2a", 0, 0, 0], ["I", "4e", 0.1619, 0.0061, 0.2553], ["I", "4e", 0.2266, 0.6947, 0.0394], ["I", "4e", 0.3616, 0.1917, 0.0443]], "relaxed_in": "r²SCAN+rVV10", "starting_structure": "a measured one from the Crystallography Open Database"}, "values": {"band_gap_by_G₀W₀_from_HSE06_in_eV": 2.54, "least_direct_gap_by_G₀W₀_from_HSE06_in_eV": 2.68, "excess_of_the_least_direct_gap_over_the_band_gap_by_G₀W₀_from_HSE06_in_eV": 0.14}, "notes_on_the_results": {"notes": ["Band gap by G₀W₀: 2.54 eV, indirect, from a point near k = (0, 0.17, 0.17) to the zone-boundary point k = (0.5, 0, 0). The least direct gap is 2.68 eV, at the zone-boundary point k = (0.5, 0, 0). Here k is in the reciprocal axes of the conventional cell.", "In HSE06, G₀W₀'s two edge states lie 2.06 eV apart. With bare exact exchange in place of HSE06's exchange and correlation they would lie 6.5 eV apart, so screening takes back 4.0 eV. The quasiparticles' weights Z are 0.77 at the top and 0.78 at the bottom.", "Convergence: 8 k-points, with the screening and the empty bands cut off at 100 eV, give an unconverged 2.58 eV. Extrapolating the mesh, from 4 and 8 points, changes that by −0.02 eV. Extrapolating the basis, by runs with harder PAW files and cutoffs of up to 260 eV on a coarser mesh, from r²SCAN, and by a remainder that is fitted to higher cutoffs in small cells, changes it by −0.01 eV. An edge lies between the mesh's points, where the correction is interpolated. The numerical error is about ±0.06 eV, mostly from the basis.", "Spin–orbit coupling narrows r²SCAN's gap by 0.21 eV."], "on_the_method": {"caveats": ["An edge lies between the mesh's points, where the correction is interpolated. The numerical error is about ±0.06 eV, mostly from the basis."], "uncertainty_of_the_calculation": {"band gap": "0.06 eV"}}}, "run_times": {"this_calculation": ["G₀W₀@HSE06 quasiparticle energies with their ground state (18 atoms, 4 k-points, 1,782 bands, 100 eV screening cutoff): 85 s on 16 vCPUs (AMD EPYC).", "G₀W₀@HSE06 quasiparticle energies with their ground state (18 atoms, 8 k-points, 1,782 bands, 100 eV screening cutoff): 51 s on 60 vCPUs (AMD EPYC).", "G₀W₀@r²SCAN quasiparticle energies with their ground state, 2 runs (18 atoms, 1 k-point): 36 s (1,782 bands, 100 eV screening cutoff) and 63 s (1,922 bands, 105 eV screening cutoff) on 4 vCPUs (AMD EPYC).", "G₀W₀@r²SCAN quasiparticle energies with their ground state (18 atoms, 1 k-point, 3,632 bands, 165 eV screening cutoff): 92 s on 16 vCPUs (Intel Xeon).", "G₀W₀@r²SCAN quasiparticle energies with their ground state (18 atoms, 1 k-point, 7,027 bands, 260 eV screening cutoff): 2.4 min on 60 vCPUs (AMD EPYC).", "r²SCAN+rVV10 single point with band energies (18 atoms, 18 k-points, bands at 2 k-points): 20 s on 4 vCPUs (AMD EPYC).", "r²SCAN single point (18 atoms, 18 k-points): 16 s on 4 vCPUs (AMD EPYC).", "r²SCAN single point (18 atoms, 60 k-points): 14 s on 16 vCPUs (Intel Xeon).", "r²SCAN single point with band energies, 3 runs (18 atoms, 18 k-points): from 14 s (bands at 17 k-points) to 21 s (bands at 64 k-points) on 16 vCPUs, summing to 52 s.", "r²SCAN single point with band energies (18 atoms, 18 k-points, bands at 2 k-points): 28 s on 4 vCPUs (Intel Xeon).", "r²SCAN+SOC single point with band energies (18 atoms, 18 k-points, with a search for the band edges over many further k-points): 1.9 min on 16 vCPUs (Intel Xeon).", "Together these used 5.0 vCPU-hours."]}}